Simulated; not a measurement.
{"formula": "Bi2O3", "space_group": "P-42_1c", "property": "point defect", "of": {"defect": "Sn on Bi's site"}, "method": {"name": "r²SCAN supercell at one k-point, searched from several starting structures in PBEsol, relaxed in VASP, given its energies by single points in our DFT code, corrected for its size, and set against HSE06's band edges", "program": "VASP 6.6.1 for the supercells' structures, with our DFT code for their energies, our DFT code for the band edges and the permittivity, and pydefect 0.10.1 for the correction", "known_error": "Twenty donors' levels were 0.15 eV from measured ones on average, but the seven deeper than 0.1 eV were 0.4 off and the worst 1.4; formation energies were 0.5 eV off for Schottky and Frenkel pairs, nearly all in halides, and a like calculation of neutral oxygen vacancies was 0.8 eV off. All those tests but the oxygen vacancies' had VASP's energies for the supercells, and not our DFT code's. The cells weren't relaxed again in our DFT code, which would usually change the energies only slightly."}, "notes": ["Charges from +1 to −1 were calculated, in a supercell of 60 atoms whose images lie 9.7 Å apart. There, at one mean-value k-point, away from Γ, VASP relaxed nine defect structures with PBEsol, and then, with r²SCAN, the best at each charge that the defect held. A relaxation stops, often at its first step in the second functional, once it is predicted to gain under 4 meV more in the first or 8 meV in the second, and that gain is counted. One that runs out of steps may have up to 50 meV left. The size correction (after Kumagai and Oba) uses a static permittivity of 19 to 42 by axis.", "Only the nearest neighbours are listed, so longer bonds may be left out. In such a compound of Bi, HSE06's gap may be too wide as well as too narrow, and the levels' depths err with it. The edges' error also passes into the formation energies of charged states, and of those with a shallow or localised carrier.", "The remaining notes are on the crystal's structure and ground state.", "A real form can lie above another if it is made at high pressure or temperature. DFT can also misrank two forms, as r²SCAN puts rutile above anatase, and hcp Co above bcc.", "With spin–orbit coupling a gap in r²SCAN is usually too narrow, so it needn't be nearer the real one than the gap without."], "caution": "Some of these results are doubtful; see the notes after them.", "structure": {"cell": {"a": 7.851, "c": 5.637}, "sites": [["Bi", "8e", 0.0271, 0.2586, 0.243], ["O", "4d", 0, 0.5, 0.4018], ["O", "8e", 0.1794, 0.2111, 0.5467]], "relaxed_in": "r²SCAN", "starting_structure": "a measured one from the Crystallography Open Database"}, "values": {"host_band_gap_eV": 2.68, "stable_charges": [1, -1], "further_charges_may_be_stable": true, "transition_levels": [{"charges": "+1/-1", "above_valence_band_eV": 2.12, "below_conduction_band_eV": 0.56}], "formation_energy_with_fermi_level_at_valence_band_top_eV": {"+1": -0.58, "-1": 3.65}, "formation_energy_with_fermi_level_in_mid_gap_eV": 0.75, "growth_for_these_energies": {"favours_the_defect": "most", "chemical_potentials_from_elements_at_0_K_eV": {"Sn": -1.55, "Bi": 0.0}, "in_equilibrium_with": ["elemental Bi", "solid Bi₂Sn₂O₇ from OQMD"]}}, "ground_state": {"method": "r²SCAN", "program": "our DFT code", "energy_above_hull_meV_per_atom": 8, "magnetic_order": "none"}, "notes_on_the_results": {"notes": ["Aligned by the mean electrostatic potential, HSE06's valence-band top lies 0.48 eV below r²SCAN's, and its conduction-band bottom 0.14 eV above r²SCAN's, whose gap is 2.05 eV with the supercell's settings. These values leave out spin–orbit coupling, which narrows the ground state's gap by 0.17 eV. Unless it is said below, a deep level stays put while those edges move, so its depth changes by that edge's shift.", "The formation energies and levels are from single points in our DFT code with r²SCAN, at the same k-point, on the structures that VASP relaxed: the perfect cell's and the defect's at charges of +1, 0 and −1, and also as the trapped electron distorts it. The elements' energies are our DFT code's too, as the chemical potentials are. The structures, the spins and the orbitals that decide which states count are VASP's. So are r²SCAN's own gap and band edges above.", "The level (+1/−1) takes more than one electron at once, but there the charge 0 lies 0.01 eV higher with its electron self-trapped (and its self-interaction taken out), so near that a negative U isn't shown.", "At a charge of −1, it has 4 O at 2.10 to 2.40 Å, where Bi had 4 O at 2.11 to 2.38 Å. At a charge of +1, it has 5 O at 1.99 to 2.28 Å, where Bi had 4 O at 2.11 to 2.38 Å, and lies 0.3 Å off the site.", "These further numbers aren't settled. The distortion that traps the electron costs 1.17 eV, so that its light would peak at 0.96 eV.", "With the Fermi level at the valence-band top, the formation energy is 1.54 eV at a charge of 0. By these runs that charge is never stable.", "O₂ is taken as no richer than at 1000 K and 1 bar, and all else is at 0 K. With the Fermi level less than 0.58 eV above the valence-band top its energy is below zero, so it would form until it had pushed the Fermi level back.", "The remaining notes are on the crystal's structure and ground state.", "The crystal lies 8 meV per atom above another structure of this formula, a measured one (COD 1526458) in space group P2_1/c.", "Without spin–orbit coupling, a wide gap in r²SCAN of an oxide of Bi is typically within about 10% of the measured edge of absorption."]}, "run_times": {"this_property": ["Our DFT code, r²SCAN single point, 6 runs: from 14 s (20 atoms, 24 k-points) to 2.8 min (60 atoms, 1 k-point, spin-polarised) on 4 vCPUs, summing to 9.0 min.", "Our DFT code, HSE06 single point (20 atoms, 36 k-points): 66 s on 16 vCPUs (AMD EPYC).", "Our DFT code, r²SCAN single point with band energies, 2 runs (20 atoms, 54 k-points): 16 s (bands at 4 k-points) and 82 s (bands at 13 k-points) on 4 vCPUs.", "Our DFT code, r²SCAN DFPT Γ-point phonons, permittivity and Born charges with their ground state (20 atoms, 48 k-points, further k-points of its own for the field's response): 80 s on 16 vCPUs (AMD EPYC).", "pydefect, finite-size charge corrections, 15 runs: 2 to 4 s each on 4 vCPUs, summing to 35 s.", "Its runs, timed or not, include those on the perfect crystal, and any on an element, but not those behind its hull of competing phases."]}}